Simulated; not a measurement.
{"formula": "Rh4Pt8In", "space_group": "C2/m", "property": "magnetocrystalline anisotropy and orbital moments", "method": {"name": "r²SCAN with spin–orbit coupling, in the projected form, by second variation, summed by tetrahedra, without the spins' canting", "program": "dft", "known_error": "On 20 ferromagnetic metals in our tests, given their measured structures and orders, it had the measured easy direction for 16 and the anisotropy constant within a factor of two for 10, but another order can reverse its sign. r²SCAN has no unique form for spins that can tilt. On 60 random magnets with small cells, in the DFT code but with smearing, older PAW data and coarser k-meshes, the spin–orbit part in its multicollinear form, which we trust less, differed from the projected form's by a median of 21%, and had the other sign for 6."}, "notes": ["The anisotropy field is 2K/M, the magnetic hardness is √(K/μ₀M²), and the bound on the energy product is for a coercivity as large as that field.", "With so heavy an element, second variation can be a third off a self-consistent result.", "The anisotropy is for 0 K, and includes the dipolar energy. We haven't tested the orbital moments against measurements.", "An element's sites are numbered as they come in the structure.", "The remaining notes are on the crystal's structure and ground state.", "The magnetic orders were compared without spin–orbit coupling, which is strong on Rh, and can change which is lowest.", "r²SCAN can give a metal moments that are too large, or that the real one lacks, and can choose the wrong order."], "values": {"anisotropy_constant_MJ_per_m3": 5.25, "anisotropy_energy_meV_per_magnetic_atom": 1.6, "easy_axis": "[1 0 −0.52]", "hard_axis": "[0.94 0 1]", "direction_is_clear_of_the_k_point_error": true, "anisotropy_field_T": 36, "magnetic_hardness_parameter": 7.05, "bound_on_the_energy_product_kJ_per_m3": 26, "spin_magnetisation_T": 0.36, "orbital_moments_μB": {"spins along [1 0 −0.52]": {"Rh1": 0.016, "Rh2": 0.039, "Pt1": 0.052, "Pt2": 0.103, "Pt3": 0.064, "Pt4": 0.085, "In": -0.003}, "spins along b": {"Rh1": 0.049, "Rh2": 0.014, "Pt1": 0.064, "Pt2": 0.074, "Pt3": 0.056, "Pt4": 0.083, "In": -0.003}}}, "structure": {"cell": {"a": 8.804, "b": 3.917, "c": 11.488, "beta": 94.54}, "sites": [["Rh", "4i", 0.1548, 0, 0.5364], ["Rh", "4i", 0.3828, 0, 0.8401], ["Pt", "4i", 0.077, 0, 0.7669], ["Pt", "4i", 0.233, 0, 0.3125], ["Pt", "4i", 0.3071, 0, 0.0795], ["Pt", "4i", 0.4596, 0, 0.613], ["In", "2a", 0, 0, 0]], "relaxed_in": "r²SCAN", "starting_structure": "a calculated one from the Alexandria database"}, "ground_state": {"method": "r²SCAN", "program": "dft", "energy_above_hull_meV_per_atom": 36, "magnetic_order": "ferromagnetic"}, "notes_on_the_results": {"notes": ["Spin–orbit coupling is added to the collinear state by second variation. In r²SCAN the spin moments within atomic spheres are Rh1 1.08, Rh2 0.80, Pt1 0.33, Pt2 0.37, Pt3 0.27, Pt4 0.37 μB. The magnetic atoms are taken to be those of Rh1 and Rh2.", "The easiest direction is [1 0 −0.52]. Spins along b cost 1.62 meV per magnetic atom more, and along [0.94 0 1], the hardest, 1.69. The barrier between the first two is K = 5.25 MJ/m³, to within about 0.12 from the k-points and how they are summed.", "In meV per magnetic atom, the energy along b less that along [1 0 −0.52] is made of +1.59 from spin–orbit coupling in second variation with smearing, +0.02 from removing the smearing and +0.00 from the dipolar fields between the atoms (without a sample's shape). Half the change in each element's spin–orbit energy is Rh −0.10, Pt +1.38, In +0.00. That splits what two elements cause together equally between them, and would add up to the first part if second order were exact.", "Orbital moments are means over a site's atoms, projected on orthogonalised (Löwdin) atomic orbitals, in second variation, and positive where parallel to the atom's spin.", "The dipolar part is summed over the spin density of the run without spin–orbit coupling. It leaves out each atom's field on itself, taking an atom to be all the points that lie nearest to it.", "In its projected form, r²SCAN sees the spin density only along the direction that is being tested, so a tilt of the spins away from that direction has no exchange field. Symmetry lets the spins cant when they lie along some of these directions. The projected form leaves out the energy of that canting, which can exceed the whole anisotropy, and reverse its sign.", "The finest k-mesh has 6,075 points. The directions' energies are summed on it by tetrahedra, which have no smearing but converge more slowly with the k-mesh. The density, the spin and orbital moments and the elements' shares have a Gaussian smearing of 0.1 eV. The PAW data and the cutoff, of 627 eV, are the defaults of the DFT code."]}, "run_times": {"this_property": ["r²SCAN single point (13 atoms, 225 k-points, spin-polarised): 72 s on 8 vCPUs (Intel Xeon).", "NumPy and SciPy, dipolar sum over the spin density: 7 s on 8 vCPUs (Intel Xeon).", "r²SCAN single point with force-theorem magnetic anisotropy, continued from the converged state, 2 runs (13 atoms, 225 k-points, spin-polarised): 12 min (1,800-point k-mesh for the non-self-consistent bands) and 27 min (6,075-point k-mesh for the non-self-consistent bands) on 8 vCPUs (Intel Xeon).", "Together these used 5.4 vCPU-hours."]}}